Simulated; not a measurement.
{"formula": "PbO", "space_group": "Pbcm", "property": "point defect", "of": {"defect": "F on O's site"}, "method": {"name": "HSE06 supercell at one k-point, with the atoms held where r²SCAN+rVV10 left them after a search in PBEsol, and corrected for its size", "program": "VASP 6.6.1, with our DFT code for the band gap and the permittivities, and pydefect 0.10.1 for the correction", "known_error": "Twenty donors' levels were 0.13 eV from measured ones on average, but the eight deeper than 0.1 eV were 0.3 off and the worst 1.2."}, "notes": ["Only the nearest neighbours are listed, so longer bonds may be left out.", "A shallow level's depth isn't the hybrid's own, since the model takes its mass and permittivity from the study in r²SCAN. In such a compound of Pb, HSE06's gap may be too wide as well as too narrow, and the levels' depths err with it.", "The remaining notes are on the crystal's structure and ground state.", "The crystal's relaxation began in space group Pca2_1 with 8 atoms in the primitive cell, and ended within 0.03 Å of the higher symmetry of space group Pbcm.", "The gap in r²SCAN+rVV10 is typically 20 to 30% too narrow, by our tests.", "With spin–orbit coupling a gap in r²SCAN+rVV10 is usually too narrow, so it needn't be nearer the real one than the gap without."], "structure": {"cell": {"a": 5.93, "b": 5.508, "c": 4.706}, "sites": [["Pb", "4d", 0.2298, 0.0109, 0.25], ["O", "4d", 0.1329, 0.407, 0.25]], "relaxed_in": "r²SCAN+rVV10", "starting_structure": "a calculated one from the Materials Project"}, "values": {"host_band_gap_eV": 2.96, "stable_charges": [1, 0], "transition_levels": [{"charges": "+1/0", "above_valence_band_eV": 2.96, "below_conduction_band_eV": 0.0, "kind": "shallow donor"}]}, "ground_state": {"method": "r²SCAN+rVV10", "program": "our DFT code", "energy_above_hull_meV_per_atom": 0, "magnetic_order": "none"}, "notes_on_the_results": {"notes": ["Charges from +1 to −1 were calculated, in a supercell of 64 atoms whose images lie 11.1 Å apart. There, at one mean-value k-point, away from Γ, VASP relaxed twelve defect structures with PBEsol, and then, with r²SCAN+rVV10, the best at each charge that the defect held. A relaxation stops, often at its first step in the second functional, once it is predicted to gain under 4 meV more in the first or 8 meV in the second, and that gain is counted. One that runs out of steps may have up to 50 meV left. The size correction (after Kumagai and Oba) uses a static permittivity of 9 to over 200 by axis.", "VASP then ran HSE06 on four of the defect's structures and on the perfect cell, with the atoms held. Those are the states that were stable in r²SCAN or might become so, and the hybrid hasn't tested any other charge. The valence-band top is the perfect cell's highest level, moved by r²SCAN's step from its k-point to the true top, and the gap of 3.0 eV is HSE06's by our DFT code. These values leave out spin–orbit coupling, which narrows the ground state's gap by 0.12 eV.", "As the Fermi level rises through the gap, the defect's charge goes from +1 to 0. (+1/0) is shallow: no deeper state of its electron was found, and a hydrogen-like model with a calculated band mass of 0.34 free-electron masses binds it by under 0.01 eV. No negative state was found to be stable in the gap (though the crossing (+1/−1) lies only 0.01 eV inside the conduction band).", "Counting from the valence-band top, the study from r²SCAN+rVV10's energies, in the same gap, has (+1/−1) at 2.92 eV.", "At a charge of +1, it has 4 Pb at 2.33 to 2.61 Å, where O had 4 Pb at 2.23 to 2.46 Å."]}, "run_times": {"this_property": ["Our DFT code, r²SCAN single point, 2 runs (8 atoms): 5 s (72 k-points) and 8 s (240 k-points) on 4 vCPUs (AMD EPYC 9R45).", "Our DFT code, r²SCAN single point with band energies, 4 runs (8 atoms): from 6 s (72 k-points, bands at 15 k-points) to 11 s (72 k-points, bands at 91 k-points) on 4 vCPUs, summing to 37 s.", "Our DFT code, r²SCAN single point with band energies (8 atoms, 72 k-points, bands at 49 k-points): 4 s on 16 vCPUs (AMD EPYC).", "Our DFT code, HSE06 single point with band energies (8 atoms, 64 k-points, bands at 5 k-points): 53 s on 16 vCPUs (AMD EPYC).", "Our DFT code, r²SCAN DFPT Γ-point phonons, permittivity and Born charges with their ground state (8 atoms, 96 k-points, further k-points of its own for the field's response): 1.8 min on 4 vCPUs (Intel Xeon Platinum 8375C).", "Our DFT code, r²SCAN DFPT Γ-point phonons with their ground state (8 atoms, 384 k-points): 72 s on 4 vCPUs (AMD EPYC 9R45).", "pydefect, finite-size charge corrections, 18 runs: 2 to 4 s each on 4 vCPUs, summing to 51 s.", "Its runs, timed or not, include those on the perfect crystal, and the semilocal search for the defect's structures."]}}